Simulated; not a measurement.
{"series": "N on Ge's site in ordered SiGe, at each charge, as a scatterer of heat", "what_changes": "the charge", "about": "These values are gathered from the members' own records, and the series may have further members that aren't given here. A pair of members is compared in the methods that have both. The methods disagree on it if two put it in opposite orders, each by more than any stated margin, and it's otherwise too close to tell if one is within that margin. Signs are counted likewise. A percentage is null where the mean size is within the margin. Agreement between methods doesn't show that they're right.", "quantities": [{"quantity": "the thermal resistivity that 1e20 defects per cm³ add at 300 K, in m K/kW", "methods_and_checks": ["Each value is from VASP's force constants in that method, our T-matrix for one defect, and phono3py's Boltzmann equation, with our own sum over the three lowest branches. HSE06 and PBEsol take part of their force constants from r²SCAN, so the three aren't independent. Scattering by free carriers is left out, and for dopants that give them the measured added resistivity is typically four times r²SCAN's. For other impurities r²SCAN's is typically off by a factor of 1.6, either way. Both missed our pass mark of 1.5. Defects nearly always lower the conductivity, so the tally of signs says little here."], "members": [{"member": "a charge of 0", "note": "In r²SCAN the guest has moved 0.6 Å off the site of the Ge that it replaces, so it isn't a plain substitution.", "r²SCAN": 12.7, "HSE06": 12.3, "PBEsol": 16.0}, {"member": "a charge of −1", "note": "In r²SCAN the guest has moved 0.8 Å off the site of the Ge that it replaces, so it isn't a plain substitution.", "r²SCAN": 22.9}]}, {"quantity": "the fall in the conductivity, as a mean over directions, at 300 K with 1e20 defects per cm³, in per cent", "methods_and_checks": ["Each value is from VASP's force constants in that method, our T-matrix for one defect, and phono3py's Boltzmann equation, with our own sum over the three lowest branches. HSE06 and PBEsol take part of their force constants from r²SCAN, so the three aren't independent. Scattering by free carriers is left out, and for dopants that give them the measured added resistivity is typically four times r²SCAN's. For other impurities r²SCAN's is typically off by a factor of 1.6, either way. Both missed our pass mark of 1.5. Defects nearly always lower the conductivity, so the tally of signs says little here."], "members": [{"member": "a charge of 0", "note": "In r²SCAN the guest has moved 0.6 Å off the site of the Ge that it replaces, so it isn't a plain substitution.", "r²SCAN": 61.9, "HSE06": 62.2, "PBEsol": 63.2}, {"member": "a charge of −1", "note": "In r²SCAN the guest has moved 0.8 Å off the site of the Ge that it replaces, so it isn't a plain substitution.", "r²SCAN": 74.6}]}, {"quantity": "the guest's mean stiffness against being moved alone, as a change in per cent from that of the atom that it replaces", "methods_and_checks": ["Each value is from VASP's force constants in that method, our T-matrix for one defect, and phono3py's Boltzmann equation, with our own sum over the three lowest branches. HSE06 and PBEsol take part of their force constants from r²SCAN, so the three aren't independent. Scattering by free carriers is left out, and for dopants that give them the measured added resistivity is typically four times r²SCAN's. For other impurities r²SCAN's is typically off by a factor of 1.6, either way. Both missed our pass mark of 1.5."], "members": [{"member": "a charge of 0", "note": "In r²SCAN the guest has moved 0.6 Å off the site of the Ge that it replaces, so it isn't a plain substitution.", "r²SCAN": 4.0, "HSE06": 8.0, "PBEsol": 4.0}, {"member": "a charge of −1", "note": "In r²SCAN the guest has moved 0.8 Å off the site of the Ge that it replaces, so it isn't a plain substitution.", "r²SCAN": 10.0}]}]}